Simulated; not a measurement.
{"series": "Core levels of the products of the adsorption of compounds of Zr on amorphous SiO₂ with 4.1 OH per nm²", "what_changes": "the ligands", "about": "These values are gathered from the members' own records, and the series may have further members that aren't given here. A pair of members is compared in the methods that have both. The methods disagree on it if two put it in opposite orders, each by more than any stated margin, and it's otherwise too close to tell if one is within that margin. Signs are counted likewise. A percentage is null where the mean size is within the margin. Agreement between methods doesn't show that they're right.", "quantities": [{"quantity": "Zr 3d5/2 binding energy from the clean face's vacuum level, in eV", "methods_and_checks": ["Plane-wave PAW DFT in VASP 6.6.1, as the difference of total energies with and without a core hole, corrected on a surface for the hole's periodic images. Each functional takes the same structure, which r²SCAN+rVV10 in our DFT code relaxed, mostly from a learned potential's proposal. Each element's binding energies are tied to one measured line, so the functionals' agreement on their size shows little, and it's their changes between members that test them. The runs have a frozen core, and on our test molecules r²SCAN's 2p shifts of Al, Si, P and S were on average 6 to 7% larger than all-electron PySCF's, by up to 0.6 eV, and some metals' were off by as large a share or more. A small shift whose initial- and final-state parts nearly cancel can be off by a larger one. A member with unlike atoms of an element gives the sort that its note names. Unless the quantity names an element, that atom can be of another element from one member to the next, as the one that binds comes first. Outside metals each face has its own zero, its vacuum level, so a change of binding energy between faces includes that of their potentials, and spectra wouldn't show it as it stands. Members can differ in their site and coverage, and their own records have the known errors."], "members": [{"member": "Zr(NMe2)4", "note": "3d5/2 of Zr in C8H26N4Zr, bonded to 4 N, and to 2 O of the surface; its sort is unchecked against measurements", "r²SCAN": 186.56, "HSE06": 186.57, "PBEsol": 186.21}, {"member": "ZrCp(NMe2)3", "note": "3d5/2 of Zr in C11H24N3Zr, bonded to 3 N and 5 C, and to O of the surface; its sort is unchecked against measurements", "r²SCAN": 185.95, "HSE06": 185.9, "PBEsol": 185.63}, {"member": "Zr(NEtMe)4", "note": "3d5/2 of Zr in C12H34N4Zr, bonded to 4 N, and to O of the surface; its sort is unchecked against measurements", "r²SCAN": 187.03, "HSE06": 187.06, "PBEsol": 186.66}], "agreement": {"margin": 0.1, "all methods": {"on_each_member's_sign": {"agree": 3, "disagree": 0}, "on_each_pair's_order": {"agree": 3, "disagree": 0}}, "HSE06 against r²SCAN": {"on_each_member's_sign": {"agree": 3, "disagree": 0}, "on_each_pair's_order": {"agree": 3, "disagree": 0}, "mean_difference": -0.00333, "mean_absolute_difference_as_percent_of_the_mean_size": 0.0, "mean_absolute_difference_in_changes_between_members_as_percent_of_their_mean_size": 7.4}, "PBEsol against r²SCAN": {"on_each_member's_sign": {"agree": 3, "disagree": 0}, "on_each_pair's_order": {"agree": 3, "disagree": 0}, "mean_difference": -0.347, "mean_absolute_difference_as_percent_of_the_mean_size": 0.2, "mean_absolute_difference_in_changes_between_members_as_percent_of_their_mean_size": 4.6}}}, {"quantity": "shift of the named atom's line from the free molecule's, in eV", "methods_and_checks": ["Plane-wave PAW DFT in VASP 6.6.1, as the difference of total energies with and without a core hole, corrected on a surface for the hole's periodic images. Each functional takes the same structure, which r²SCAN+rVV10 in our DFT code relaxed, mostly from a learned potential's proposal. Each element's binding energies are tied to one measured line, so the functionals' agreement on their size shows little, and it's their changes between members that test them. The runs have a frozen core, and on our test molecules r²SCAN's 2p shifts of Al, Si, P and S were on average 6 to 7% larger than all-electron PySCF's, by up to 0.6 eV, and some metals' were off by as large a share or more. A small shift whose initial- and final-state parts nearly cancel can be off by a larger one. A member with unlike atoms of an element gives the sort that its note names. Unless the quantity names an element, that atom can be of another element from one member to the next, as the one that binds comes first. Outside metals each face has its own zero, its vacuum level, so a change of binding energy between faces includes that of their potentials, and spectra wouldn't show it as it stands. Members can differ in their site and coverage, and their own records have the known errors."], "members": [{"member": "Zr(NMe2)4", "note": "3d5/2 of Zr in C8H26N4Zr, bonded to 4 N, and to 2 O of the surface; counted from free Zr(NMe2)4's Zr bonded to 4 N; its sort is unchecked against measurements", "r²SCAN": 1.34, "HSE06": 1.35, "PBEsol": 1.28}, {"member": "ZrCp(NMe2)3", "note": "3d5/2 of Zr in C11H24N3Zr, bonded to 3 N and 5 C, and to O of the surface; counted from free ZrCp(NMe2)3's Zr bonded to 3 N and 5 C; its sort is unchecked against measurements", "r²SCAN": 0.49, "HSE06": 0.5, "PBEsol": 0.44}, {"member": "Zr(NEtMe)4", "note": "3d5/2 of Zr in C12H34N4Zr, bonded to 4 N, and to O of the surface; counted from free Zr(NEtMe)4's Zr bonded to 4 N; its sort is unchecked against measurements", "r²SCAN": 1.88, "HSE06": 1.9, "PBEsol": 1.79}], "agreement": {"margin": 0.1, "all methods": {"on_each_member's_sign": {"agree": 3, "disagree": 0}, "on_each_pair's_order": {"agree": 3, "disagree": 0}}, "HSE06 against r²SCAN": {"on_each_member's_sign": {"agree": 3, "disagree": 0}, "on_each_pair's_order": {"agree": 3, "disagree": 0}, "mean_difference": 0.0133, "mean_absolute_difference_as_percent_of_the_mean_size": 1.1, "mean_absolute_difference_in_changes_between_members_as_percent_of_their_mean_size": 0.7}, "PBEsol against r²SCAN": {"on_each_member's_sign": {"agree": 3, "disagree": 0}, "on_each_pair's_order": {"agree": 3, "disagree": 0}, "mean_difference": -0.0667, "mean_absolute_difference_as_percent_of_the_mean_size": 5.4, "mean_absolute_difference_in_changes_between_members_as_percent_of_their_mean_size": 2.9}}}, {"quantity": "N 1s binding energy from the clean face's vacuum level, in eV", "methods_and_checks": ["Plane-wave PAW DFT in VASP 6.6.1, as the difference of total energies with and without a core hole, corrected on a surface for the hole's periodic images. Each functional takes the same structure, which r²SCAN+rVV10 in our DFT code relaxed, mostly from a learned potential's proposal. Each element's binding energies are tied to one measured line, so the functionals' agreement on their size shows little, and it's their changes between members that test them. The runs have a frozen core, and on our test molecules r²SCAN's 2p shifts of Al, Si, P and S were on average 6 to 7% larger than all-electron PySCF's, by up to 0.6 eV, and some metals' were off by as large a share or more. A small shift whose initial- and final-state parts nearly cancel can be off by a larger one. A member with unlike atoms of an element gives the sort that its note names. Unless the quantity names an element, that atom can be of another element from one member to the next, as the one that binds comes first. Outside metals each face has its own zero, its vacuum level, so a change of binding energy between faces includes that of their potentials, and spectra wouldn't show it as it stands. Members can differ in their site and coverage, and their own records have the known errors."], "members": [{"member": "Zr(NMe2)4", "note": "1s of N in C8H26N4Zr, bonded to H, 2 C and Zr; its sort is unchecked against measurements", "r²SCAN": 405.37, "HSE06": 405.47, "PBEsol": 405.38}, {"member": "ZrCp(NMe2)3", "note": "1s of N in C11H24N3Zr, bonded to H, 2 C and Zr; its sort is unchecked against measurements", "r²SCAN": 404.8, "HSE06": 404.86, "PBEsol": 404.82}, {"member": "Zr(NEtMe)4", "note": "1s of N in C12H34N4Zr, bonded to H, 2 C and Zr; the mean of 1 at 405.12 and 1 at 406.04 in r²SCAN; its sort is unchecked against measurements", "r²SCAN": 405.58, "HSE06": 405.69, "PBEsol": 405.59}], "agreement": {"margin": 0.1, "all methods": {"on_each_member's_sign": {"agree": 3, "disagree": 0}, "on_each_pair's_order": {"agree": 3, "disagree": 0}}, "HSE06 against r²SCAN": {"on_each_member's_sign": {"agree": 3, "disagree": 0}, "on_each_pair's_order": {"agree": 3, "disagree": 0}, "mean_difference": 0.09, "mean_absolute_difference_as_percent_of_the_mean_size": 0.0, "mean_absolute_difference_in_changes_between_members_as_percent_of_their_mean_size": 6.4}, "PBEsol against r²SCAN": {"on_each_member's_sign": {"agree": 3, "disagree": 0}, "on_each_pair's_order": {"agree": 3, "disagree": 0}, "mean_difference": 0.0133, "mean_absolute_difference_as_percent_of_the_mean_size": 0.0, "mean_absolute_difference_in_changes_between_members_as_percent_of_their_mean_size": 1.3}}}, {"quantity": "C 1s binding energy from the clean face's vacuum level, in eV", "methods_and_checks": ["Plane-wave PAW DFT in VASP 6.6.1, as the difference of total energies with and without a core hole, corrected on a surface for the hole's periodic images. Each functional takes the same structure, which r²SCAN+rVV10 in our DFT code relaxed, mostly from a learned potential's proposal. Each element's binding energies are tied to one measured line, so the functionals' agreement on their size shows little, and it's their changes between members that test them. The runs have a frozen core, and on our test molecules r²SCAN's 2p shifts of Al, Si, P and S were on average 6 to 7% larger than all-electron PySCF's, by up to 0.6 eV, and some metals' were off by as large a share or more. A small shift whose initial- and final-state parts nearly cancel can be off by a larger one. A member with unlike atoms of an element gives the sort that its note names. Unless the quantity names an element, that atom can be of another element from one member to the next, as the one that binds comes first. Outside metals each face has its own zero, its vacuum level, so a change of binding energy between faces includes that of their potentials, and spectra wouldn't show it as it stands. Members can differ in their site and coverage, and their own records have the known errors."], "members": [{"member": "Zr(NMe2)4", "note": "1s of C in C8H26N4Zr, bonded to 3 H and N; its sort is unchecked against measurements", "r²SCAN": 291.38, "HSE06": 291.4, "PBEsol": 291.34}, {"member": "ZrCp(NMe2)3", "note": "1s of C in C11H24N3Zr, bonded to 3 H and N; the mean of 2 at 290.40 and 4 at 290.77 in r²SCAN; its sort is unchecked against measurements", "r²SCAN": 290.65, "HSE06": 290.66, "PBEsol": 290.57}, {"member": "Zr(NEtMe)4", "note": "1s of C in C12H34N4Zr, bonded to 2 H, N and C; its sort is unchecked against measurements", "r²SCAN": 291.47, "HSE06": 291.52, "PBEsol": 291.43}], "agreement": {"margin": 0.1, "all methods": {"on_each_member's_sign": {"agree": 3, "disagree": 0}, "on_each_pair's_order": {"agree": 2, "disagree": 0, "too_close_to_tell": 1}}, "HSE06 against r²SCAN": {"on_each_member's_sign": {"agree": 3, "disagree": 0}, "on_each_pair's_order": {"agree": 2, "disagree": 0, "too_close_to_tell": 1}, "mean_difference": 0.0267, "mean_absolute_difference_as_percent_of_the_mean_size": 0.0, "mean_absolute_difference_in_changes_between_members_as_percent_of_their_mean_size": 4.9}, "PBEsol against r²SCAN": {"on_each_member's_sign": {"agree": 3, "disagree": 0}, "on_each_pair's_order": {"agree": 2, "disagree": 0, "too_close_to_tell": 1}, "mean_difference": -0.0533, "mean_absolute_difference_as_percent_of_the_mean_size": 0.0, "mean_absolute_difference_in_changes_between_members_as_percent_of_their_mean_size": 4.9}}}, {"quantity": "shift from the substrate's own line, of a surface atom that the species has changed, in eV", "methods_and_checks": ["Plane-wave PAW DFT in VASP 6.6.1, as the difference of total energies with and without a core hole, corrected on a surface for the hole's periodic images. Each functional takes the same structure, which r²SCAN+rVV10 in our DFT code relaxed, mostly from a learned potential's proposal. Each element's binding energies are tied to one measured line, so the functionals' agreement on their size shows little, and it's their changes between members that test them. The runs have a frozen core, and on our test molecules r²SCAN's 2p shifts of Al, Si, P and S were on average 6 to 7% larger than all-electron PySCF's, by up to 0.6 eV, and some metals' were off by as large a share or more. A small shift whose initial- and final-state parts nearly cancel can be off by a larger one. A member with unlike atoms of an element gives the sort that its note names. Unless the quantity names an element, that atom can be of another element from one member to the next, as the one that binds comes first. Outside metals each face has its own zero, its vacuum level, so a change of binding energy between faces includes that of their potentials, and spectra wouldn't show it as it stands. Members can differ in their site and coverage, and their own records have the known errors."], "members": [{"member": "Zr(NMe2)4", "note": "1s of surface O bonded to Si, and to Zr of the species; its sort is unchecked against measurements", "r²SCAN": -2.17, "HSE06": -2.17, "PBEsol": -2.03}, {"member": "ZrCp(NMe2)3", "note": "1s of surface O bonded to Si, and to Zr of the species; its sort is unchecked against measurements", "r²SCAN": -2.02, "HSE06": -2.01, "PBEsol": -1.91}, {"member": "Zr(NEtMe)4", "note": "1s of surface O bonded to Si, and to Zr of the species; its sort is unchecked against measurements", "r²SCAN": -1.36, "HSE06": -1.31, "PBEsol": -1.28}], "agreement": {"margin": 0.1, "all methods": {"on_each_member's_sign": {"agree": 3, "disagree": 0}, "on_each_pair's_order": {"agree": 3, "disagree": 0}}, "HSE06 against r²SCAN": {"on_each_member's_sign": {"agree": 3, "disagree": 0}, "on_each_pair's_order": {"agree": 3, "disagree": 0}, "mean_difference": 0.02, "mean_absolute_difference_as_percent_of_the_mean_size": 1.1, "mean_absolute_difference_in_changes_between_members_as_percent_of_their_mean_size": 6.2}, "PBEsol against r²SCAN": {"on_each_member's_sign": {"agree": 3, "disagree": 0}, "on_each_pair's_order": {"agree": 3, "disagree": 0}, "mean_difference": 0.11, "mean_absolute_difference_as_percent_of_the_mean_size": 5.9, "mean_absolute_difference_in_changes_between_members_as_percent_of_their_mean_size": 7.4}}}]}